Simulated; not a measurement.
{"formula": "Sr4SnRuO8", "space_group": "P4/mmm", "property": "Mössbauer parameters", "of": {"nucleus": "119Sn"}, "method": {"name": "r²SCAN", "program": "dft", "known_error": "In our tests its isomer shifts missed 27 measured ones by 0.12 mm/s on average, and its splittings were typically a quarter off, and too large for tin(II)."}, "notes": ["The parameters are for atoms at rest. Velocities are for the γ ray of 23.87 keV. The splitting has the sign of eQVzz, for the excited level's tabulated quadrupole moment Q of −132 mb (Stone, IAEA, INDC(NDS)-0833, 2021).", "The hyperfine field rests on the calculated magnetic order, leaves out its orbital and dipolar parts, and isn't given as a value. At Sb in Pd₂MnSb it was 15% too large (Phys. Rev. C 13, OSTI 7362589).", "The isomer shift is against CaSnO₃ or SnO₂, from the density at the nucleus by a straight line that is fitted to the measured shifts of 27 sites. How well it ranks similar crystals hasn't been tested.", "Spin–orbit coupling is left out, which can move the gradients at and beside Sn. In our tests it moved some heavy elements' by next to nothing, and Bi's in Bi₂Se₃ by over half.", "The gradients are those of the magnetic state, whose order, uneven filling of the orbitals or slight distortion can give a site a gradient or an asymmetry that the structure's symmetry forbids.", "The remaining notes are on the crystal's structure and ground state.", "Without a U, r²SCAN can turn an insulating oxide or halide with moments into a metal.", "The magnetic orders were compared without spin–orbit coupling, which is strong on Ru, and can change which is lowest.", "r²SCAN can give a metal moments that are too large, or that the real one lacks, and can choose the wrong order."], "caution": "The crystal's structure or ground state is in some doubt; see the notes after the results.", "values": {"sites": {"Sn": {"isomer_shift_mm_per_s": 0.01, "quadrupole_splitting_mm_per_s": 0.0, "Vzz_1e21_V_per_m2": -0.006, "asymmetry": 0, "Vzz_axis": "along c (towards a neighbouring O)", "contact_hyperfine_field_T": null}}}, "structure": {"cell": {"a": 3.975, "c": 12.648}, "sites": [["Sr", "2g", 0, 0, 0.3572], ["Sr", "2h", 0.5, 0.5, 0.1493], ["Sn", "1a", 0, 0, 0], ["Ru", "1d", 0.5, 0.5, 0.5], ["O", "2e", 0, 0.5, 0.5], ["O", "2f", 0, 0.5, 0], ["O", "2g", 0, 0, 0.1649], ["O", "2h", 0.5, 0.5, 0.3399]], "relaxed_in": "r²SCAN", "starting_structure": "a calculated one, made by putting other elements into a structure from the Materials Project or the Crystallography Open Database and relaxing it with the learned potential PET-OMat"}, "ground_state": {"method": "r²SCAN", "program": "dft", "energy_above_hull_meV_per_atom": 15, "magnetic_order": "ferromagnetic", "kind_of_order_is_decided_in_this_method": false}, "notes_on_the_results": {"notes": ["At Sn the calculation gives a contact hyperfine field of −0.1 T, counted as positive along the crystal's net spin moment.", "By Löwdin's projections, Sn's valence shell holds 0.71 s and 1.53 p electrons, of which the p orbital along the axis of Vzz holds 0.52 electrons, and the two across it 0.50 each on average. These counts move charge from anions to cations, so they compare only between sites with like neighbours, and to about 0.03 electron. In our tests an imbalance of under 0.2 electron followed the gradient poorly. In a few test crystals an s electron was worth about +3.6 mm/s of shift, and a p electron −0.4.", "The remaining notes are on the crystal's structure and ground state.", "The magnetic order is undecided, since the lowest states are too close to rank with confidence."]}, "run_times": {"this_property": ["r²SCAN single point with electric field gradients, 2 runs (14 atoms, spin-polarised): 26 s (486 k-points) and 35 s (972 k-points) on 16 vCPUs (AMD EPYC).", "r²SCAN single point (14 atoms, 512 k-points, spin-polarised): 32 s on 16 vCPUs (AMD EPYC).", "Together these used 25 vCPU-minutes."]}}